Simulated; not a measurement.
{"formula": "LaAuSb", "space_group": "P6_3/mmc", "property": "electric field gradients and quadrupole couplings", "method": {"name": "r²SCAN+rVV10", "program": "dft", "known_error": "These runs use's own PAW data, which differ from the ground state's."}, "notes": ["The gradients are for atoms at rest. Vzz is the tensor's principal value of largest size. A coupling is the size of eQVzz/h, for the isotope's tabulated quadrupole moment Q (Stone, IAEA, INDC(NDS)-0833, 2021). A site's number counts its element's sites in the structure's order.", "Spin–orbit coupling is left out, which can move the gradients at and beside Au and Sb. In our tests it moved some heavy elements' by next to nothing, and Bi's in Bi₂Se₃ by over half."], "caution": "Some of these results are doubtful; see the notes after them.", "values": {"sites": {"La1": {"Vzz_1e21_V_per_m2": 1.47, "asymmetry": 0.0, "isotope": "139La", "quadrupole_coupling_size_MHz": 7.32, "highest_NQR_line_MHz": 1.57}, "La2": {"Vzz_1e21_V_per_m2": 7.08, "asymmetry": 0.0, "isotope": "139La", "quadrupole_coupling_size_MHz": 35.3, "highest_NQR_line_MHz": 7.56}, "Au": {"Vzz_1e21_V_per_m2": -6.56, "asymmetry": 0.0, "Vzz_axis": "along c (towards a neighbouring Au)", "isotope": "197Au", "quadrupole_coupling_size_MHz": 86.8, "highest_NQR_line_MHz": 43.4}, "Sb": {"Vzz_1e21_V_per_m2": -12.6, "asymmetry": 0.0, "isotope": "121Sb", "quadrupole_coupling_size_MHz": 166, "highest_NQR_line_MHz": 49.7}}}, "structure": {"cell": {"a": 4.662, "c": 16.991}, "sites": [["La", "2a", 0, 0, 0], ["La", "2b", 0, 0, 0.25], ["Au", "4f", "1/3", "2/3", 0.1611], ["Sb", "4f", "1/3", "2/3", 0.6115]], "relaxed_in": "r²SCAN+rVV10", "starting_structure": "a measured one from the Crystallography Open Database"}, "ground_state": {"method": "r²SCAN+rVV10", "program": "dft", "energy_above_hull_meV_per_atom": 4, "magnetic_order": "none"}, "notes_on_the_results": {"notes": ["By Löwdin's projections in the DFT code, Au's d orbitals hold 9.61 electrons, and dxy + dx²−y² − (dxz + dyz)/2 − dz² is −0.06, with z along the axis of Vzz. These counts move charge from anions to cations, so they compare only between sites with like neighbours, and to about 0.03 electron. A positive imbalance makes Vzz more positive, but uneven p orbitals, which aren't counted, often outweigh it.", "The gradient at Au is less sure than the known error says. Those of linear gold(I) were 11 to 38% too small, and those of square-planar gold(III) up to 1.9 mm/s off, most of all where the measured one is near zero.", "At La1, La2 and Sb, a coarser mesh of k-points may change the gradient by up to a quarter, or by 0.04 × 10²¹ V/m² where it is small."]}, "run_times": {"this_property": ["r²SCAN+rVV10 single point with electric field gradients (12 atoms, 784 k-points): 2.1 min on 4 vCPUs (Intel Xeon).", "r²SCAN+rVV10 single point with electric field gradients on a coarser k-mesh as a check (12 atoms, 363 k-points): 69 s on 4 vCPUs (Intel Xeon).", "r²SCAN+rVV10 single point (12 atoms, 363 k-points): 30 s on 4 vCPUs (AMD EPYC).", "Together these used 15 vCPU-minutes."]}}